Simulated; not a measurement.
{"material": "amorphous SiO₂/largely crystalline HfO₂ with an oxide layer of 50% In and 50% Nb, at 10.9×10¹⁴ cations/cm²", "family": "thinner and thicker dipole layers between amorphous silica and largely crystalline hafnia", "design": {"dopant": "Nb", "codopant": "In", "share": 50, "cations": 12}, "added_cations_1e14_per_cm2": {"In": 5.44, "Nb": 5.44}, "method": "Learned potentials made this structure. NEP89 quenched the two films, and PET-MAD relaxed them, and then, with every mass set to 25 u, melted the middle of the stack at 5000 K, held it at 3200 K for 4.5 ps, cooled it to 1400 K in 9 ps and then to 100 K, and relaxed it. r²SCAN at 500 eV (PAW, Γ point, dipole correction) then relaxed it for up to 12 steps, towards 0.12 eV/Å. Atoms tagged 0 stayed where the potentials put them, and those tagged 2 moved as one body. The undoped stacks' and crystalline oxides' values were calculated beforehand in the DFT code, with the same PAW files. A threshold shift is the vacuum step of a blank, which is the same stack with a layer of HfO₂, less this stack's. The blank's layer has as many cations as this one. What HSE06 adds to the blank is taken from a blank with eight. No cell was tested for whether bonds still join the silica to the hafnia.", "check_against_measurements": "At this dose the method failed its check. With La, Al and Y, mean shifts from the blank were 0.37 V off, where predicting no shift gives 0.29, though the three came out in the measured order. From the stack with no layer, which wasn't the check's zero, they were 0.20 V off. The measured values were interpolated or scaled from other doses, and the other elements and quantities are unchecked at this one. No measured shift was compared for In. No measured shift was compared for Nb.", "limits": "There is no silicon channel, gate metal or fixed charge, and the layer was put at the interface by hand. The potentials have no explicit long-range electrostatics. PET-MAD's energies favour large dipoles more than r²SCAN's do, so it probably exaggerates differences between layers. The slab's free faces can set its gap. The melt's height is fixed by an assumed volume for each oxide, which the added thickness mostly repeats.", "note": "This is one small glass. Its step scatters from glass to glass by 0.6 to 1.2 V, depending on the layer, so only the mean of many is a prediction. A state's shares are as the DFT code divides it among the atoms, and another division would give other shares.", "zero_of_the_shifts": "The blank only adds HfO₂ to HfO₂, which should shift nothing, yet its vacuum step lies 0.41 ± 0.05 V from that of the stack with no layer, for an unknown cause. So the zero of these shifts is unsure by about that much, and those from the blank were mostly more negative than the measured ones. This layer's mean shift is negative from the blank and positive from the stack with no layer, so the calculation doesn't show which way it moves a threshold.", "threshold_shift_of_all_cells_V": {"mean": -0.185, "standard_error": 0.071, "cells": 127, "mean_from_the_stack_with_no_layer": 0.226}, "r2SCAN": {"vacuum_step_hafnia_less_silica_eV": -1.808, "slab_gap_eV": 3.368, "highest_filled_state_shares": {"O": 0.96, "Si": 0.02, "Hf": 0.0, "In": 0.0, "Nb": 0.02}, "lowest_empty_state_shares": {"O": 0.32, "Si": 0.0, "Hf": 0.02, "In": 0.05, "Nb": 0.6}, "threshold_shift_V": -0.184, "largest_force_left_eV_per_angstrom": 0.109, "dopants": {"In": {"effective_coordination_number": 5.27, "oxygen_bond_angstrom": 2.159, "share_of_its_oxygens_on_Si": 0.27, "share_of_its_oxygens_on_Hf": 0.41}, "Nb": {"effective_coordination_number": 4.57, "oxygen_bond_angstrom": 1.924, "share_of_its_oxygens_on_Si": 0.25, "share_of_its_oxygens_on_Hf": 0.43}}, "Si_O_Si_bridges": 42, "oxygens_on_one_Si": 12, "O_O_bonds": 0}, "structure_from_the_learned_potentials": {"cell_angstrom": [10.5, 10.5, 32.0], "elements": "O O Si O Si Si Si O O O O Si O O O O O O O Si O Si O Si O Si Si O O Si O Si O O O O O Si O O Si O Si Si O O Si O O O O Si Si O O O Si O Si O O O O O O O O Si O Si Si O Hf O O Hf O Hf O O Hf O Hf O O O O O Hf Hf O O Hf O O O O Hf O O Hf O O O O O O O Hf Hf O O O O Hf O Hf O Hf Hf O O Hf Hf Hf O O Hf O O Hf O Hf O O O O Hf O Hf O O O O In O Nb O O O O Nb Nb O In Nb In O O O O Nb O O In O O O O O Nb O O In In O O O O O", "tags": "011100011011011010010101011011011011110001000101111110110001100010011101221111111222212112211211212112111122122121222221122211212222211122112121111111111111111111111111111111111111", "positions_angstrom": [[1.367, 3.552, 9.465], [4.357, 5.172, 16.032], [6.842, 4.862, 10.043], [5.332, 4.342, 13.705], [2.68, 0.043, 7.67], [1.785, 3.06, 7.969], [7.221, 2.867, 6.354], [4.991, 9.359, 12.939], [8.893, 9.175, 11.311], [1.906, 1.447, 7.902], [6.794, 0.316, 11.804], [3.468, 9.369, 12.539], [5.672, 4.278, 9.057], [0.07, 9.084, 17.265], [5.664, 6.898, 13.854], [3.459, 10.0, 9.016], [4.61, 2.659, 15.602], [0.466, 3.497, 7.044], [2.461, 7.602, 8.996], [1.473, 1.024, 12.768], [6.526, 1.433, 5.953], [1.726, 7.63, 14.532], [8.234, 2.994, 7.706], [7.949, 10.372, 10.771], [9.153, 5.465, 6.976], [6.143, 5.58, 13.017], [8.635, 2.758, 11.257], [6.089, 9.77, 7.187], [0.518, 10.304, 12.229], [6.298, 10.228, 13.211], [8.081, 5.749, 9.295], [0.006, 9.082, 11.301], [1.35, 2.383, 11.877], [5.876, 3.805, 6.567], [0.216, 8.244, 14.721], [0.468, 7.589, 11.761], [6.182, 5.649, 11.37], [0.932, 3.635, 10.961], [10.291, 7.312, 8.289], [7.688, 7.738, 7.764], [4.943, 3.433, 7.878], [9.844, 3.663, 10.751], [8.811, 6.591, 8.097], [9.366, 3.856, 6.824], [3.839, 0.305, 6.522], [3.483, 8.514, 11.149], [5.399, 0.698, 6.919], [1.537, 5.069, 11.413], [9.947, 5.357, 12.794], [7.647, 5.436, 13.596], [2.627, 8.687, 13.742], [0.777, 6.118, 12.364], [8.904, 4.444, 13.598], [5.242, 8.067, 8.977], [7.331, 3.47, 10.687], [1.171, 1.415, 14.3], [3.756, 8.474, 9.548], [8.5, 3.417, 5.434], [6.584, 8.789, 8.354], [5.926, 0.853, 14.298], [9.396, 4.202, 15.109], [1.533, 9.385, 7.374], [3.312, 3.668, 7.667], [7.314, 9.8, 9.403], [8.804, 1.256, 10.673], [0.505, 9.265, 9.766], [5.182, 1.82, 8.109], [9.857, 8.182, 16.092], [8.658, 2.98, 12.893], [5.372, 4.058, 15.332], [1.046, 8.33, 8.552], [2.96, 0.41, 12.468], [8.472, 9.605, 25.031], [4.974, 0.541, 26.558], [8.368, 6.768, 22.48], [1.465, 10.476, 21.22], [1.413, 9.277, 22.892], [4.988, 5.349, 21.413], [8.547, 9.287, 22.846], [6.778, 9.341, 21.028], [10.273, 2.806, 22.289], [10.219, 5.473, 24.75], [1.467, 4.354, 25.035], [3.222, 0.217, 24.747], [3.22, 5.465, 24.74], [3.224, 9.271, 21.107], [10.222, 0.222, 24.739], [2.624, 4.715, 18.644], [1.621, 5.499, 20.681], [6.721, 6.941, 26.132], [1.469, 0.539, 26.56], [6.532, 4.118, 20.965], [5.072, 0.029, 21.149], [1.467, 2.982, 26.509], [1.503, 1.481, 22.659], [10.142, 1.253, 16.78], [4.966, 2.983, 26.513], [8.245, 5.337, 20.951], [3.219, 2.939, 24.553], [5.352, 9.168, 15.779], [6.776, 2.648, 22.387], [8.468, 5.793, 26.566], [6.478, 0.704, 17.14], [1.456, 4.072, 22.847], [1.571, 6.768, 22.401], [10.386, 1.184, 20.826], [10.22, 8.196, 24.552], [6.72, 8.194, 24.549], [6.745, 7.988, 22.478], [10.221, 6.943, 26.137], [4.971, 5.792, 26.554], [5.01, 9.364, 22.874], [10.222, 2.946, 24.552], [9.071, 3.473, 20.506], [3.221, 6.938, 26.128], [3.221, 8.191, 24.544], [10.222, 1.69, 26.133], [6.722, 0.222, 24.741], [6.722, 1.688, 26.137], [3.157, 2.667, 22.497], [8.531, 1.525, 22.504], [8.472, 0.54, 26.559], [1.47, 9.605, 25.03], [3.221, 1.688, 26.137], [10.196, 7.794, 22.436], [6.672, 1.263, 20.823], [8.47, 8.235, 26.505], [3.242, 7.883, 22.55], [4.97, 8.233, 26.502], [8.473, 2.981, 26.507], [4.97, 4.35, 25.034], [6.722, 5.469, 24.743], [8.471, 4.357, 25.037], [2.039, 9.715, 19.003], [8.735, 1.162, 19.088], [8.507, 4.085, 22.855], [1.473, 8.233, 26.503], [4.972, 9.604, 25.031], [4.938, 4.072, 22.972], [8.449, 0.129, 20.988], [1.473, 5.792, 26.561], [4.952, 9.054, 19.273], [6.716, 2.943, 24.556], [10.18, 6.133, 20.938], [9.947, 7.652, 18.954], [3.497, 6.694, 20.699], [3.202, 8.199, 19.226], [8.287, 9.01, 18.886], [6.778, 6.953, 16.782], [1.422, 7.026, 19.265], [4.278, 2.289, 18.277], [10.025, 2.586, 19.069], [2.939, 2.83, 19.23], [9.77, 6.73, 16.797], [8.438, 0.031, 17.335], [2.775, 5.562, 16.856], [0.325, 2.811, 15.558], [1.702, 4.277, 16.129], [4.918, 1.555, 22.567], [1.706, 6.279, 13.667], [1.418, 1.979, 18.42], [5.038, 0.868, 16.028], [3.445, 4.018, 20.908], [6.445, 6.684, 20.729], [6.628, 7.737, 18.794], [0.952, 3.537, 20.364], [3.149, 1.361, 20.678], [7.342, 9.138, 13.784], [6.778, 4.126, 16.064], [9.571, 3.794, 17.809], [6.535, 8.027, 15.163], [2.195, 7.198, 16.013], [10.281, 9.053, 20.83], [1.451, 0.159, 17.175], [8.261, 5.247, 16.912], [8.388, 8.869, 15.963], [8.277, 6.118, 19.007], [3.32, 0.248, 16.417], [3.844, 7.062, 17.96], [4.979, 6.787, 22.836]]}, "structure_after_r2SCAN": {"cell_angstrom": [10.5, 10.5, 32.0], "elements": "O O Si O Si Si Si O O O O Si O O O O O O O Si O Si O Si O Si Si O O Si O Si O O O O O Si O O Si O Si Si O O Si O O O O Si Si O O O Si O Si O O O O O O O O Si O Si Si O Hf O O Hf O Hf O O Hf O Hf O O O O O Hf Hf O O Hf O O O O Hf O O Hf O O O O O O O Hf Hf O O O O Hf O Hf O Hf Hf O O Hf Hf Hf O O Hf O O Hf O Hf O O O O Hf O Hf O O O O In O Nb O O O O Nb Nb O In Nb In O O O O Nb O O In O O O O O Nb O O In In O O O O O", "tags": "011100011011011010010101011011011011110001000101111110110001100010011101221111111222212112211211212112111122122121222221122211212222211122112121111111111111111111111111111111111111", "positions_angstrom": [[1.367, 3.552, 9.465], [4.515, 4.856, 15.946], [6.884, 4.808, 10.026], [5.638, 4.083, 13.7], [2.68, 0.043, 7.67], [1.785, 3.06, 7.969], [7.221, 2.867, 6.354], [5.106, 9.314, 12.967], [8.948, 9.104, 11.283], [1.906, 1.447, 7.902], [6.943, 0.22, 11.896], [3.588, 9.349, 12.552], [5.672, 4.278, 9.057], [0.336, 8.748, 17.228], [5.716, 6.683, 13.894], [3.459, 10.0, 9.016], [4.809, 2.354, 15.548], [0.466, 3.497, 7.044], [2.461, 7.602, 8.996], [1.549, 0.948, 12.746], [6.526, 1.433, 5.953], [2.018, 7.493, 14.513], [8.234, 2.994, 7.706], [8.016, 10.321, 10.766], [9.153, 5.465, 6.976], [6.306, 5.42, 13.056], [8.68, 2.72, 11.227], [6.089, 9.77, 7.187], [0.597, 10.205, 12.249], [6.496, 10.026, 13.273], [8.081, 5.749, 9.295], [0.059, 9.007, 11.307], [1.373, 2.303, 11.85], [5.876, 3.805, 6.567], [0.461, 7.968, 14.688], [0.508, 7.5, 11.759], [6.322, 5.537, 11.419], [0.975, 3.587, 10.97], [10.291, 7.312, 8.289], [7.688, 7.738, 7.764], [4.943, 3.433, 7.878], [9.882, 3.679, 10.802], [8.811, 6.591, 8.097], [9.366, 3.856, 6.824], [3.839, 0.305, 6.522], [3.548, 8.501, 11.158], [5.399, 0.698, 6.919], [1.622, 5.004, 11.388], [10.216, 5.243, 13.007], [7.835, 5.414, 13.659], [2.788, 8.694, 13.803], [0.942, 6.06, 12.377], [9.051, 4.342, 13.635], [5.242, 8.067, 8.977], [7.387, 3.384, 10.584], [1.271, 1.318, 14.282], [3.756, 8.474, 9.548], [8.5, 3.417, 5.434], [6.584, 8.789, 8.354], [6.289, 0.579, 14.467], [9.493, 3.944, 15.133], [1.533, 9.385, 7.374], [3.312, 3.668, 7.667], [7.314, 9.8, 9.403], [8.868, 1.212, 10.66], [0.505, 9.265, 9.766], [5.182, 1.82, 8.109], [10.108, 7.86, 16.049], [8.676, 2.951, 12.86], [5.583, 3.745, 15.314], [1.046, 8.33, 8.552], [3.047, 0.371, 12.431], [8.863, 9.076, 24.967], [5.365, 0.012, 26.494], [8.753, 6.269, 22.4], [1.836, 10.01, 21.148], [1.788, 8.771, 22.823], [5.363, 4.881, 21.343], [8.939, 8.775, 22.782], [7.152, 8.874, 20.983], [10.657, 2.323, 22.221], [10.61, 4.944, 24.685], [1.858, 3.825, 24.971], [3.613, -0.312, 24.682], [3.611, 4.936, 24.676], [3.589, 8.824, 21.056], [10.613, -0.306, 24.674], [3.042, 4.284, 18.574], [2.002, 5.058, 20.527], [7.112, 6.412, 26.067], [1.86, 0.01, 26.495], [6.929, 3.666, 20.922], [5.445, -0.439, 21.106], [1.858, 2.453, 26.445], [1.894, 0.983, 22.586], [10.411, 0.932, 16.834], [5.357, 2.454, 26.449], [8.638, 4.877, 20.864], [3.61, 2.41, 24.489], [5.672, 8.89, 15.869], [7.168, 2.173, 22.323], [8.86, 5.264, 26.501], [6.769, 0.403, 17.238], [1.844, 3.554, 22.795], [1.959, 6.272, 22.287], [10.778, 0.727, 20.728], [10.611, 7.667, 24.488], [7.111, 7.665, 24.484], [7.127, 7.499, 22.416], [10.612, 6.414, 26.073], [5.362, 5.263, 26.49], [5.386, 8.857, 22.808], [10.613, 2.418, 24.487], [9.474, 3.033, 20.446], [3.613, 6.409, 26.064], [3.612, 7.662, 24.48], [10.613, 1.161, 26.069], [7.113, -0.307, 24.677], [7.113, 1.159, 26.072], [3.537, 2.197, 22.425], [8.921, 1.038, 22.418], [8.863, 0.011, 26.495], [1.862, 9.076, 24.966], [3.612, 1.159, 26.073], [10.581, 7.308, 22.367], [7.04, 0.801, 20.766], [8.861, 7.706, 26.44], [3.617, 7.401, 22.477], [5.361, 7.704, 26.438], [8.864, 2.452, 26.442], [5.361, 3.821, 24.97], [7.113, 4.94, 24.679], [8.862, 3.828, 24.972], [2.374, 9.295, 18.949], [9.06, 0.766, 19.07], [8.902, 3.583, 22.796], [1.864, 7.704, 26.439], [5.363, 9.075, 24.966], [5.32, 3.578, 22.895], [8.814, -0.337, 20.892], [1.864, 5.263, 26.496], [5.304, 8.674, 19.233], [7.107, 2.414, 24.492], [10.573, 5.698, 20.812], [10.303, 7.25, 18.875], [3.873, 6.26, 20.599], [3.568, 7.801, 19.161], [8.632, 8.631, 18.866], [7.081, 6.615, 16.76], [1.798, 6.552, 19.048], [4.589, 1.783, 18.116], [10.391, 2.138, 18.974], [3.315, 2.401, 19.145], [10.037, 6.405, 16.745], [8.693, -0.323, 17.305], [3.002, 5.323, 16.833], [0.466, 2.602, 15.657], [1.844, 4.112, 16.135], [5.292, 1.067, 22.512], [2.062, 6.245, 13.516], [1.787, 1.577, 18.33], [5.307, 0.609, 16.139], [3.824, 3.565, 20.832], [6.802, 6.236, 20.663], [6.969, 7.358, 18.766], [1.348, 3.091, 20.261], [3.529, 0.93, 20.591], [7.479, 8.826, 13.729], [6.939, 3.808, 16.139], [9.925, 3.414, 17.756], [6.762, 7.727, 15.159], [2.512, 7.005, 15.972], [10.667, 8.572, 20.752], [1.747, -0.225, 17.112], [8.513, 4.896, 16.901], [8.648, 8.558, 15.897], [8.626, 5.708, 18.956], [3.587, -0.11, 16.327], [4.251, 6.7, 17.893], [5.345, 6.29, 22.776]]}, "run_times": ["melt and quench of 2 cells with the learned potential PET-MAD, 64 runs (180 atoms): 2,372 to 5,645 s each on 4 vCPUs (AMD EPYC, Intel Xeon).", "r²SCAN relaxation, 128 runs (180 atoms): 135 to 1,018 s each on 16 vCPUs (AMD EPYC, Intel Xeon).", "HSE06 single point, 4 runs (180 atoms): 771 to 895 s each on 16 vCPUs (AMD EPYC)."]}